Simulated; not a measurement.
{"formula": "Na2LiGaP2", "space_group": "Ibam", "property": "spin–orbit splittings at the band edges", "method": {"name": "r²SCAN with spin–orbit coupling", "program": "dft", "known_error": "In our tests on 11 semiconductors with no atom heavier than tellurium, r²SCAN's split-off energies were typically 5% under the measured ones (in Carrier and Wei, arXiv:cond-mat/0403409), while its gaps are usually too narrow, and its spin splittings have had only one test against measurement (Sakano et al., arXiv:1205.3005)."}, "notes": ["The bands, and so the gap, were made self-consistent with spin–orbit coupling, with no atom moved.", "The crystal has an inversion, which with time reversal keeps every level twofold, so no band's spins are split.", "Coordinates of k are in the reciprocal axes of the conventional cell.", "The remaining notes are on the crystal's structure and ground state.", "The gap in r²SCAN is typically 20 to 30% too narrow, by our tests."], "values": {"r²SCAN_gap_without_the_coupling_eV": 1.28, "r²SCAN_gap_with_the_coupling_eV": 1.28, "valence_top_at": "Γ", "conduction_bottom_at": "near k = (0, 1, 0.08)", "valence_spin_splitting_meV": 0, "valence_spin_splitting_coefficient_α_eV_Å": 0, "conduction_spin_splitting_meV": 0, "conduction_spin_splitting_coefficient_α_eV_Å": 0}, "structure": {"cell": {"a": 5.706, "b": 13.435, "c": 5.992}, "sites": [["Na", "8j", 0.234, 0.1775, 0], ["Li", "4a", 0, 0, 0.25], ["Ga", "4b", 0.5, 0, 0.25], ["P", "8j", 0.2276, 0.3963, 0]], "relaxed_in": "r²SCAN", "starting_structure": "a calculated one, made by putting other elements into a structure from the Materials Project or the Crystallography Open Database and relaxing it with the learned potential PET-OMat"}, "ground_state": {"method": "r²SCAN", "program": "dft", "energy_above_hull_meV_per_atom": 22, "magnetic_order": "none"}, "notes_on_the_results": {"notes": ["Without the coupling, neither edge is a threefold level that lies clear of the other bands, so no split-off energy is given.", "The remaining notes are on the crystal's structure and ground state.", "The crystal lies 22 meV per atom above another structure of this formula, one from OQMD in space group Cmce."]}, "run_times": {"this_property": ["r²SCAN+SOC single point with band energies (12 atoms, 48 k-points, with a search for the band edges over many further k-points): 8 s on 16 vCPUs (AMD EPYC)."]}}